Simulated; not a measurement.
{"formula": "MgZnTeSe", "space_group": "R3m", "property": "point defect", "of": {"defect": "F on Se's site"}, "method": {"name": "HSE06 supercell at one k-point, with the atoms held where r²SCAN+rVV10 left them after a search in PBEsol, and corrected for its size", "program": "VASP 6.6.1, with our DFT code for the band gap and the permittivities, and pydefect 0.10.1 for the correction"}, "notes": ["Charges from +1 to −1 were calculated, in a supercell of 48 atoms whose images lie 11.3 Å apart. There, at one mean-value k-point, away from Γ, VASP relaxed 13 defect structures with PBEsol, and then, with r²SCAN+rVV10, the best at each charge that the defect held. A relaxation stops, often at its first step in the second functional, once it is predicted to gain under 4 meV more in the first or 8 meV in the second, and that gain is counted. One that runs out of steps may have up to 50 meV left. The size correction (after Kumagai and Oba) uses a static permittivity of 8.4.", "Only the nearest neighbours are listed, so longer bonds may be left out.", "The remaining notes are on the crystal's structure and ground state.", "The gap in r²SCAN+rVV10 is typically 20 to 30% too narrow, by our tests.", "With spin–orbit coupling a gap in r²SCAN+rVV10 is usually too narrow, so it needn't be nearer the real one than the gap without."], "caution": "Some of these results are doubtful; see the notes after them.", "structure": {"cell": {"a": 4.263, "c": 20.817}, "sites": [["Mg", "3a", 0, 0, 0], ["Zn", "3a", 0, 0, 0.4881], ["Te", "3a", 0, 0, 0.8654], ["Se", "3a", 0, 0, 0.37]], "relaxed_in": "r²SCAN+rVV10", "starting_structure": "a calculated one, made by putting other elements into a structure from the Materials Project or the Crystallography Open Database and relaxing it with the learned potential PET-OMat"}, "values": {"host_band_gap_eV": 2.54, "stable_charges": null, "transition_levels": [{"charges": "+1/-1", "above_valence_band_eV": null, "below_conduction_band_eV": null}]}, "ground_state": {"method": "r²SCAN+rVV10", "program": "our DFT code", "energy_above_hull_meV_per_atom": 38, "magnetic_order": "none"}, "notes_on_the_results": {"notes": ["VASP then ran HSE06 on four of the defect's structures and on the perfect cell, with the atoms held. Those are the states that were stable in r²SCAN or might become so, and the hybrid hasn't tested any other charge. The valence-band top is the perfect cell's highest level, moved by r²SCAN's step from its k-point to the true top, and the gap of 2.5 eV is HSE06's by our DFT code. These values leave out spin–orbit coupling, which narrows the ground state's gap by 0.25 eV.", "As the Fermi level rises through the gap, the defect's charge seems to go from +1 to −1. (+1/−1) isn't settled: at a charge of 0, the study in r²SCAN, with self-interaction taken out, traps its electron, and the hybrid binds it less than that study does, and by under 0.6 eV if at all, on a structure from that study. Whatever that state's energy, the charges +1 and −1 cross 1.68 eV above the valence-band top and 0.86 eV below the conduction-band bottom, so the donor level is at least that deep. The charge of −1 may not be stable at all, since the state at a charge of 0 may lie lower.", "Counting from the valence-band top, the study from r²SCAN+rVV10's energies, in the same gap, has (+1/−1) at 1.55 eV.", "At a charge of +1, it has 2 Mg at 1.93 Å, where Se had 1 Zn at 2.46 Å and 3 Mg at 2.58 Å (of which 1 Mg is now 3.81 Å away and 1 Zn is now 3.59 Å away), and lies 0.8 Å off the site. At a charge of −1, it has 2 Mg at 1.89 Å, where Se had 1 Zn at 2.46 Å and 3 Mg at 2.58 Å (of which 1 Mg is now 3.63 Å away and 1 Zn is now 3.02 Å away), and lies 1.6 Å off the site, and one Zn atom has moved 0.9 Å towards the defect's site.", "These further numbers aren't settled. A state at a charge of 0 isn't counted, since a carrier is bound less than in r²SCAN with its self-interaction taken out. If it is counted, then by HSE06's own states, at +1, 0 and −1, the metastable (+1/0) lies 0.50 eV below the conduction-band bottom.", "HSE06 often makes so wide a gap too narrow, by a few tenths of an eV or, in the widest, by over 2 eV, so levels may lie further from one edge or both than is given, and one just inside the true gap may be missed."], "on_the_method": {"known_error": "Twenty donors' levels were 0.13 eV from measured ones on average, but the eight deeper than 0.1 eV were 0.3 off and the worst 1.2."}}, "run_times": {"this_property": ["Our DFT code, r²SCAN single point, 2 runs (4 atoms): 8 s (108 k-points) and 24 s (392 k-points) on 4 vCPUs.", "Our DFT code, r²SCAN single point with band energies, 2 runs (4 atoms, 108 k-points): 4 s (bands at 3 k-points) and 12 s (bands at 68 k-points) on 4 vCPUs (Intel Xeon).", "Our DFT code, HSE06 single point (4 atoms, 108 k-points): 14 s on 16 vCPUs (AMD EPYC).", "Our DFT code, r²SCAN single point with band energies (4 atoms, 196 k-points, bands at 4 k-points): 7 s on 4 vCPUs (AMD EPYC).", "Our DFT code, r²SCAN DFPT Γ-point phonons, permittivity and Born charges with their ground state (4 atoms, 196 k-points, further k-points of its own for the field's response): 57 s on 4 vCPUs (AMD EPYC).", "pydefect, finite-size charge corrections, 17 runs: 2 to 4 s each on 4 vCPUs, summing to 45 s.", "Its runs, timed or not, include those on the perfect crystal, and the semilocal search for the defect's structures."]}}